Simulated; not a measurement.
{"film": "Mo", "face": "Mo(110)", "precursor": "MoH2Cp2", "co_reactants": ["HCHO"], "abbreviations": {"CpH": "cyclopentadiene, C5H6", "Cp": "cyclopentadienyl, C5H5"}, "about": "A calculated cycle of thermal atomic layer deposition (ALD), in growth on one face of the film itself, so it says nothing of nucleation on another material. Its values are calculated, and use a measurement only where they say so. The precursor and the process may never have been tried, and volatility wasn't calculated. * marks an adsorbed species, (g) a gas and (s) a solid. Formulas show which atoms are joined, and no multiple bonds.", "caveat": "In rev-vdW-DF2's tests of this slab with Cl, CO and an adatom, a finer k-mesh than the energies' moved an energy of adsorption by up to 0.03 eV (1.5%), a wider cell (where the site was the same) by 0.02 eV (0.8%), and more held layers by 0.02 eV (0.9%), where the percentages are of those energies' mean size. ", "series": ["Thermal ALD on Mo(110) with HCHO, in which the metal's precursor changes", "Thermal ALD on Mo(110) from MoH2Cp2, in which the co-reactant changes", "Thermal ALD from MoH2Cp2 and HCHO, in which the film or its face changes"], "conditions": "MoH2Cp2 at 10 Pa for 2 s, then HCHO at 100 Pa for 10 s, each followed by 5 s in vacuum.", "method": {"slab": "The slab was cut from the crystal at rev-vdW-DF2's lattice (a = 3.149 Å), and is 6.7 Å thick, with its lowest 50% of atoms held.", "dft": "Plane-wave PAW DFT in our DFT code. Each adsorbed fragment and each step was calculated alone on a slab about 11 to 14 Å wide. Learned potentials proposed poses and paths, and rev-vdW-DF2 gave the structures and the adsorbates' harmonic vibrations. r²SCAN+rVV10, optB88-vdW and RPBE are single points on those. optB88-vdW is close kin to rev-vdW-DF2, so their agreement shows little. RPBE has no dispersion, and can leave a molecule unbound on those structures, which acts as a false barrier to its landing, so its kinetics means little for bulky precursors.", "network": "The steps were listed by rule: the loss of each ligand, the scissions of small fragments, chosen transfers of H and of ligands, and the ways to volatile products. A step outside that list may be faster. A metal complex or silane that any of our cycles doses is taken only in the pose in which it lands, even where a step makes it on the face. Some have a form that is lower by 0.2 to about 2 eV, so such a step can be far too slow. A larger ligand breaks down only by the one or two routes that a rough search with the learned potential PET-MAD found easiest, and takes H in one order. That choice matters: for one Ru precursor, adding other cycles' carbon fragments cut the growth 7 to 600 times, and the precursor's own deposition thousands of times.", "rates": "Harmonic transition-state theory, on the adsorbates' own modes less a saddle's lowest, with those under 50 cm⁻¹ raised to that, and ideal gases with their full entropy. There's no tunnelling, and equivalent paths count once. Diffusion and a molecule's landing in its adsorbed state are assumed to have no barrier. An atom joins or leaves a solid, with no barrier, as a bare adatom. On a flat face a lone one usually lies well above the solid, so the last ligand may leave more easily at a real step or island. A metal atom can also do so with one of the face's O, as at a kink, and in a further run with one halogen. Either can give etching, which may or may not be real. Where DFT's layers of a compound film's own elements, or of Al or Zn, gather into islands, atoms also pass straight between those and the solids, which can speed etching as well as growth, though a step's values are a lone adatom's. Other atoms first have to leave theirs.", "simulation": "Our own mean-field rate equations, with 15 sites a nm² and nothing fitted to measurements, ran from the clean face for up to 100 cycles. Residues can go on building up for thousands, so even a growth that isn't marked as still changing may later fall, or stop. By-products never return, one with a metal, Si or B but no C or H leaves no faster than its vapour pressure in that functional allows (where it isn't also a reactant, and the calculated solids and 100 Pa of O2 can make it up; RPBE's is often many powers of ten above the others', and can give false etching), and the face keeps its structure. In a cycle, residues stay on top and block the face, and a solid that their chemical potentials favour is only noted. The precursor was also run by itself, on the steps that all its cycles on this face share, and once more with its metal's carbides, nitrides, oxides and phosphides free to grow and one atomic layer of the film within reach. Any carbon of its own can also become graphite, with no barrier, in a third such run, and in no other. In those three its own O, and its N except on a nitride, are crowded as its other fragments are. No other solid has a surface of its own, so the model can miss the growth of an oxide that ends a real window. The cycles ended sooner only where they repeated exactly, or were very slow to integrate. Any others are marked as still changing if their deposit varied by over 5% plus 0.005 atoms a nm² in the last 30, unless they swing. A swing's mean can depend on the time steps. Bare foreign adatoms that are under 1e-20 a site name no solid, unless the face also holds islands of them, or bare carbon chains.", "crowding": "A fragment's binding weakens as in DFT's layers of it, or of one with the same two or more atoms other than H, and steeply beyond the densest, which a small cell can make too sharp for a large ligand. Any other, and NH3, is raised by the layer's spreading pressure times its van der Waals footprint, and if it's volatile by at most its binding. Any attraction in DFT's layers is left out, unless single atoms gather into islands. A gas with a calculated vapour pressure counts as volatile above 1e-4 Pa, a sharp switch that can itself start or stop the growth. Only this cycle's own layers lend their curves, so another cycle on this face may crowd the same fragment differently. A molecule that may lie on top of the layer takes almost no room, so one that evaporates slowly can pile up past a layer. A metal complex's saddle is raised as its reactants are, and any other by the mean of its two sides. There are no hydrogen bonds between unlike species, so NH3 and H2O are hindered too much. In 5678 of our rev-vdW-DF2 calculations of a fragment or a saddle in a layer of another, made after this rule was chosen, the mean rise was 0.52 eV, and 0.80 eV by this rule, whose mean error was 0.50 eV (77% of the rises' mean size). 40% of those layers were of O, CO, Cl or F, and 75% on pure metals. A full layer can jam, since a step's products need their whole size in it, which can give a false lack of growth. Growth can be very sensitive to those sizes: making one residue 7% smaller cut one cycle's a hundredfold, and giving fragments that differ only in H their own sizes, in place of one, moved some onsets by over 200 K, in several functionals alike. The model also assumes that H crowds only H, that bare metal atoms crowd only each other, that a co-reactant's own O, N, halogen, Si, B, Al or Zn species crowd only each other (but for O beside a halide or oxide precursor), and that all the rest crowd each other. In DFT's layers those groups do crowd each other. The assumption stands in for a real layer's defects and for reactions on top of it, so the groups' amounts can add up to more than a real face holds. One further run has a single group. Where a layer was calculated in two cells, and its lone fragment binds more strongly in the wider one than in the narrower, that gain is left out, as is any smaller repulsion."}, "checks_against_measurements": ["This model missed our pass mark against published processes (70% of each outcome right, and temperatures within 50 K, better than guessing their median and 75% in order). So did an earlier version, whose cases guided its changes. It ran at its own doses, on flat faces, and is fitted to no case, but wasn't built blind to any. Growth counted, self-limited or not, at any temperature that the paper tried, unless one foreign solid stayed favoured. The figures are rev-vdW-DF2's. Its new cases are too few for a pass. Of 6 processes that grew the metal, it grew it in 3, but all of those are just old cases with one more dose. In 6 that grew an oxide or a nitride, it grew no metal, but nothing else either. For 7 precursors, its temperatures of decomposition were a mean 219 K from the published ones (42% of the absolute temperature; +162 K with its sign), or 120 K (23%; +40 K) if their carbon can become graphite, against 85 K for guessing their median. Many of the published ones are only upper bounds, and one is disputed. On the old cases, which are no test of the changes, it grew the metal in 19 of the 24 that did (RPBE in 4, and rev-vdW-DF2 in 2 if every adsorbate crowds every other), and wrongly in 3 of the 11 that didn't. It was off by 78 K (16%; +58 K) in 18 lowest reported temperatures of growth, against 47 K for guessing, and by 267 K (50%; +255 K) in 8 of decomposition, or 126 K (24%; +37 K) with graphite, against 86 K. Temperatures outside 50 to 650 °C count as those ends, and without graphite 9 of the 15 precursors didn't decompose below 650 °C. Most of the processes that grew the metal burn the ligands of Ru, Rh or Ir, and none confirms the model's growth from a chloride, or of a silicide or an aluminide.", "Against the tabulated enthalpies of 26 whole reactions of 12 precursors (halides, carbonyls and RuO₄), for each molecule of precursor, the mean absolute error was 1.57 eV (47% of the mean size) in rev-vdW-DF2, 1.59 (47%) in r²SCAN+rVV10, 1.94 (57%) in optB88-vdW and 1.76 (52%) in RPBE. Every one was too far uphill in every method, so the methods' spread doesn't show this error. VASP repeated three of them in all but RPBE, and was a further 0.05 to 0.36 eV uphill (2% to 13% of the error). In rev-vdW-DF2, 93 differences between them of over 0.3 eV (5.1 on average) were 15% off, and 95% had the right sign. So rev-vdW-DF2 missed our pass mark (0.5 eV and 15%). For 3 that burn two precursors' ligands, the mean absolute error was 5.53 eV (8.9% of the mean size) in rev-vdW-DF2, 4.46 (7.1%) in r²SCAN+rVV10, 5.67 (9.1%) in optB88-vdW and 4.88 (7.8%) in RPBE. So rev-vdW-DF2 missed our pass mark (the same).", "Against 15 barriers of small molecules on Ru, Rh, Ir and NiAl, derived from measurements (three are those of functionals that match molecular beams, one of them RPBE), the mean absolute error was 0.41 eV (46% of the mean size) in rev-vdW-DF2, 0.50 (55%) in r²SCAN+rVV10, 0.35 (39%) in optB88-vdW and 0.16 (18%) in RPBE. On average rev-vdW-DF2 put the 7 from the gas 0.56 eV (77%) too low, the 5 splittings on the surface 0.29 eV (31%) too low and the 3 recombinations 0.28 eV (22%) too high. In rev-vdW-DF2, 29 differences between them of over 0.2 eV (0.87 on average) were 58% off, and 86% had the right sign. So rev-vdW-DF2 missed our pass mark (0.2 eV and 25%, with differences under 50% off and 85% right in sign). RPBE met it. Trends between faces are barely tested. No measured case had a halogen, a precursor or a large ligand, or was on Mo or a silicide.", "Against 9 binding energies of H, O and small molecules on Ru, Rh and Ir, derived from measurements, the mean absolute error was 0.33 eV (29% of the mean size) in rev-vdW-DF2, 0.49 (43%) in r²SCAN+rVV10, 0.33 (29%) in optB88-vdW and 0.29 (25%) in RPBE. In rev-vdW-DF2, all of them were too strong. RPBE's error is mostly that of NH₃ and two alkanes, which it binds too weakly or not at all. In rev-vdW-DF2, 7 differences between them of over 0.2 eV (0.61 on average) were 25% off, and 100% had the right sign. So rev-vdW-DF2 missed our pass mark (0.2 eV and 25%, with differences under 50% off and 85% right in sign). Trends between faces are barely tested. No measured case had a halogen, a precursor or a large ligand, or was on Mo or a compound."], "this_network": {"fragments": 71, "steps": {"with a saddle": 102, "with no saddle on their lowest proposed path": 1, "with an estimated top": 5}, "layers": 12}, "how_steps_are_given": "Each functional's list is the reaction energy and the barrier (electronic, in eV), and log10 of the rate constant per second at 200, 300 and 400 °C. All are for the bare face, and count from reactants that lie apart, so crowding changes them. A rate is the constant times each reactant's coverage, and a landing's is for one site at its dose's pressure. The bonds and the prefactor are rev-vdW-DF2's, and the prefactor goes with the electronic barrier at 300 °C. The lists of fastest steps rank only scissions, chosen transfers and desorption, and not additions or most other reverse steps, which may be faster.", "cycle": {"simulation": "rev-vdW-DF2's at 525 °C", "outcome": "self-limited growth, with solid C favoured", "its last cycle's balance for each Mo atom, to two figures, without traces but with side reactions, which an endless supply of gas can make huge": "MoH2Cp2(g) + 6.5e+06 HCHO(g) → Mo(s) + 16 CO2(g) + 13 C2H2(g) + 6.5e+06 CO(g) + 6.5e+06 H2(g)", "doubt": "For its gases to leave at 525 °C, the model's crowding has to weaken their binding: C2H2's by at least 1.2 eV. On a real face they may stay, or react in another way.", "route": "One closed route along that cycle's net flows, for one unit of Mo. Others run beside it, so its net reaction needn't be the balance.", "net": {"reaction": "MoH2Cp2(g) + 5 HCHO(g) → Mo(s) + 5 C2H2(g) + 5 CO(g) + 6 H2(g)", "electronic energy, and free energy at 200, 300 and 400 °C with each gas at 1 bar, in eV": {"rev-vdW-DF2": [12.8, 4.53, 3.08, 1.62], "r²SCAN+rVV10": [13.68, 5.41, 3.96, 2.5], "optB88-vdW": [12.21, 3.94, 2.49, 1.03], "RPBE": [11.31, 3.04, 1.59, 0.13]}, "agreement": "The functionals agree on the sign at 300 °C, where they differ by up to 2.37 eV, or 85% of its mean size.", "by_other_methods": {"about": "Enthalpy at 298 K, partly from measurement. The gases and the solid's free atoms are in each method, in Gaussians, with rev-vdW-DF2's vibrations. The atoms condense by their elements' measured enthalpies of sublimation (CRC Handbook, 2000), and a compound forms from its elements in rev-vdW-DF2. It has no spin–orbit coupling, whose lowering of a heavy atom would put deposition further downhill. No rate or simulation uses it. Against the tabulated enthalpies of 12 reductions of gaseous halides and oxides by H₂, the mean absolute error was 0.46 eV (20% of the mean size) in ωB97M-V, 0.55 (23%) in ωB97M(2) and 0.35 (15%) in CCSD(T). So ωB97M-V missed our pass mark (0.5 eV and 15%). On the 26 reactions by which the slabs' methods were checked, the mean absolute error was 0.72 eV (21% of the mean size) in ωB97M-V, 0.85 (25%) in ωB97M(2) and 0.32 (9.4%) in CCSD(T). On the 3 that burn ligands, the mean absolute error was 1.68 eV (2.7% of the mean size) in ωB97M-V, 1.68 (2.7%) in ωB97M(2) and 0.32 (2.1%) in CCSD(T) (on the 1 that gave a value). No scored case had Rh or Ir.", "enthalpy_at_25_°C_eV": {"CCSD(T)": 8.97, "ωB97M-V": 9.27, "ωB97M(2)": 9.62}}}, "doses": [{"dose": "MoH2Cp2", "sum": "MoH2Cp2(g) → Mo(s) + 6 H2(g) + 4 C2* + 2 C*", "steps": [{"step": "MoH2Cp2(g) → MoH2Cp2*", "rev-vdW-DF2": [-4.62, 0.0, 3.7, 3.7, 3.7], "r²SCAN+rVV10": [-5.03, 0.0, 3.7, 3.7, 3.7], "optB88-vdW": [-4.42, 0.0, 3.7, 3.7, 3.7], "RPBE": [-2.34, 0.0, 3.7, 3.7, 3.7]}, {"step": "MoH2Cp2* → MoHCp2* + H*, with no saddle by assumption", "note": "Many starts of MoH2Cp2* fell apart as they relaxed on the learned potential PET-MAD, so the simulation lets it split and rejoin with no saddle, beside any path that has one. DFT didn't test that.", "reaction_energy_eV": {"rev-vdW-DF2": -0.2, "r²SCAN+rVV10": -0.22, "optB88-vdW": -0.19, "RPBE": -0.21}}, {"step": "MoHCp2* → MoCp2* + H*", "rev-vdW-DF2": [-0.12, 0.1, 12.2, 12.3, 12.4], "r²SCAN+rVV10": [-0.17, 0.11, 12.1, 12.2, 12.3], "optB88-vdW": [-0.11, 0.11, 12.1, 12.2, 12.4], "RPBE": [-0.11, 0.12, 11.9, 12.1, 12.2], "bonds_at_the_saddle": "Mo–H 2.58 Å", "log10_prefactor": 13.2}, {"step": "MoCp2* → Mo(Cp)* + (Cp)*", "rev-vdW-DF2": [-0.1, 0.43, 8.1, 9.0, 9.7], "r²SCAN+rVV10": [-0.09, 0.48, 7.5, 8.6, 9.3], "optB88-vdW": [-0.06, 0.29, 9.6, 10.3, 10.8], "RPBE": [0.15, 0.16, 11.0, 11.4, 11.8], "bonds_at_the_saddle": "Mo–C 3.42 Å", "log10_prefactor": 12.8}, {"step": "Mo(Cp)* → Mo* + (Cp)*", "rev-vdW-DF2": [-0.03, 0.15, 11.0, 11.3, 11.5], "r²SCAN+rVV10": [-0.05, 0.18, 10.7, 11.1, 11.3], "optB88-vdW": [-0.07, 0.11, 11.4, 11.7, 11.9], "RPBE": [-0.12, 0.11, 11.4, 11.6, 11.8], "bonds_at_the_saddle": "Mo–C 3.27 Å", "log10_prefactor": 12.6}, {"step": "(Cp)* → CHCHCHCHCH*", "times": "2", "rev-vdW-DF2": [-0.53, 0.63, 6.7, 7.8, 8.6], "r²SCAN+rVV10": [-0.61, 0.65, 6.6, 7.7, 8.5], "optB88-vdW": [-0.52, 0.66, 6.4, 7.6, 8.4], "RPBE": [-0.46, 0.69, 6.2, 7.4, 8.2], "bonds_at_the_saddle": "C–C 2.00 Å", "log10_prefactor": 13.4}, {"step": "CHCHCHCHCH* → CHCHCCHCH* + H*", "times": "2", "rev-vdW-DF2": [-0.44, 0.43, 10.5, 11.0, 11.4], "r²SCAN+rVV10": [-0.53, 0.4, 10.7, 11.2, 11.6], "optB88-vdW": [-0.42, 0.48, 9.9, 10.5, 11.0], "RPBE": [-0.38, 0.49, 9.8, 10.5, 10.9], "bonds_at_the_saddle": "C–H 1.54 Å", "log10_prefactor": 14.8}, {"step": "CHCHCCHCH* → CHCHCCH* + CH*", "times": "2", "rev-vdW-DF2": [-0.7, 0.56, 7.8, 8.7, 9.4], "r²SCAN+rVV10": [-0.83, 0.51, 8.3, 9.2, 9.8], "optB88-vdW": [-0.64, 0.67, 6.5, 7.7, 8.6], "RPBE": [-0.72, 0.61, 7.2, 8.2, 9.0], "bonds_at_the_saddle": "C–C 1.90 Å", "log10_prefactor": 13.6}, {"step": "CHCHCCH* → C2H2* + CHC*", "times": "2", "rev-vdW-DF2": [-0.95, 0.41, 8.9, 9.6, 10.1], "r²SCAN+rVV10": [-1.09, 0.4, 9.0, 9.7, 10.2], "optB88-vdW": [-0.95, 0.46, 8.4, 9.2, 9.8], "RPBE": [-0.97, 0.46, 8.4, 9.2, 9.8], "bonds_at_the_saddle": "C–C 1.85 Å", "log10_prefactor": 13.2}, {"step": "C2H2* → CHC* + H*", "times": "2", "rev-vdW-DF2": [-0.03, 1.07, 3.5, 5.3, 6.5], "r²SCAN+rVV10": [-0.08, 1.12, 3.0, 4.8, 6.1], "optB88-vdW": [-0.01, 1.1, 3.2, 5.0, 6.3], "RPBE": [0.01, 1.12, 3.0, 4.9, 6.2], "bonds_at_the_saddle": "C–H 1.69 Å", "log10_prefactor": 14.7}, {"step": "CHC* → C2* + H*", "times": "4", "rev-vdW-DF2": [-0.15, 1.0, 3.8, 5.5, 6.6], "r²SCAN+rVV10": [-0.21, 1.02, 3.6, 5.3, 6.5], "optB88-vdW": [-0.14, 1.05, 3.3, 5.1, 6.3], "RPBE": [-0.1, 1.05, 3.3, 5.0, 6.3], "bonds_at_the_saddle": "C–H 1.39 Å", "log10_prefactor": 14.3}, {"step": "CH* → C* + H*", "times": "2", "rev-vdW-DF2": [-0.01, 1.11, 2.3, 4.2, 5.5], "r²SCAN+rVV10": [-0.03, 1.18, 1.5, 3.5, 4.9], "optB88-vdW": [0.04, 1.17, 1.6, 3.6, 5.0], "RPBE": [0.16, 1.24, 0.9, 3.0, 4.5], "bonds_at_the_saddle": "C–H 1.53 Å", "log10_prefactor": 13.9}, {"step": "2 H* → H2*, with no saddle by assumption", "times": "6", "note": "Many starts of H2* fell apart as they relaxed on the learned potential PET-MAD, so the simulation lets it split and rejoin with no saddle, beside any path that has one. DFT didn't test that.", "reaction_energy_eV": {"rev-vdW-DF2": 1.01, "r²SCAN+rVV10": 1.13, "optB88-vdW": 0.99, "RPBE": 0.95}}, {"step": "H2* → H2(g)", "times": "6", "rev-vdW-DF2": [0.4, 0.4, 10.5, 11.1, 11.6], "r²SCAN+rVV10": [0.49, 0.49, 9.5, 10.3, 10.9], "optB88-vdW": [0.35, 0.35, 11.0, 11.6, 11.9], "RPBE": [0.21, 0.21, 12.6, 12.8, 13.0], "log10_prefactor": 14.7}, {"step": "Mo* → Mo(s)", "reaction_energy_eV": {"rev-vdW-DF2": -1.12, "r²SCAN+rVV10": -1.18, "optB88-vdW": -1.03, "RPBE": -0.99}}]}, {"dose": "HCHO", "sum": "5 HCHO(g) + 4 C2* + 2 C* → 5 C2H2(g) + 5 CO(g)", "steps": [{"step": "HCHO(g) → HCHO*", "times": "5", "rev-vdW-DF2": [-2.39, 0.0, 5.2, 5.1, 5.1], "r²SCAN+rVV10": [-2.68, 0.0, 5.2, 5.1, 5.1], "optB88-vdW": [-2.33, 0.0, 5.2, 5.1, 5.1], "RPBE": [-1.57, 0.0, 5.2, 5.1, 5.1]}, {"step": "HCHO* → CH2* + O*", "times": "5", "rev-vdW-DF2": [-1.52, 0.41, 9.3, 10.0, 10.5], "r²SCAN+rVV10": [-1.65, 0.47, 8.7, 9.5, 10.1], "optB88-vdW": [-1.54, 0.39, 9.5, 10.1, 10.6], "RPBE": [-1.5, 0.42, 9.1, 9.9, 10.4], "bonds_at_the_saddle": "C–O 1.90 Å", "log10_prefactor": 13.6}, {"step": "C2* + O* → CCO*", "times": "4", "rev-vdW-DF2": [2.17, 2.7, -15.2, -10.2, -6.7], "r²SCAN+rVV10": [2.36, 2.87, -17.0, -11.7, -8.0], "optB88-vdW": [2.22, 2.74, -15.7, -10.6, -7.0], "RPBE": [1.98, 2.7, -15.2, -10.2, -6.7], "bonds_at_the_saddle": "C–O 1.58 Å", "log10_prefactor": 13.5}, {"step": "CCO* → CO* + C*", "times": "4", "rev-vdW-DF2": [-0.3, 0.84, 4.9, 6.4, 7.5], "r²SCAN+rVV10": [-0.37, 0.89, 4.4, 6.1, 7.2], "optB88-vdW": [-0.3, 0.79, 5.4, 6.9, 7.9], "RPBE": [-0.23, 0.64, 7.0, 8.2, 9.1], "bonds_at_the_saddle": "C–C 1.78 Å", "log10_prefactor": 13.9}, {"step": "CH2* → CH* + H*", "times": "5", "rev-vdW-DF2": [-0.77, 0.17, 11.3, 11.5, 11.6], "r²SCAN+rVV10": [-0.85, 0.16, 11.4, 11.5, 11.7], "optB88-vdW": [-0.77, 0.2, 11.0, 11.2, 11.4], "RPBE": [-0.75, 0.18, 11.2, 11.4, 11.5], "bonds_at_the_saddle": "C–H 1.51 Å", "log10_prefactor": 13.0}, {"step": "CH* + C* → CHC*", "times": "5", "rev-vdW-DF2": [0.0, 1.32, -1.2, 1.3, 3.0], "r²SCAN+rVV10": [0.08, 1.4, -2.0, 0.6, 2.4], "optB88-vdW": [-0.02, 1.29, -0.8, 1.6, 3.3], "RPBE": [-0.1, 1.2, 0.1, 2.4, 3.9], "bonds_at_the_saddle": "C–C 2.05 Å", "log10_prefactor": 12.9}, {"step": "CHC* + H* → C2H2*", "times": "5", "rev-vdW-DF2": [0.03, 1.1, 2.0, 4.1, 5.5], "r²SCAN+rVV10": [0.08, 1.2, 1.0, 3.2, 4.8], "optB88-vdW": [0.01, 1.11, 1.9, 4.0, 5.4], "RPBE": [-0.01, 1.1, 2.0, 4.1, 5.5], "bonds_at_the_saddle": "C–H 1.69 Å", "log10_prefactor": 13.8}, {"step": "C2H2* → C2H2(g)", "times": "5", "rev-vdW-DF2": [4.13, 4.13, -26.5, -18.9, -13.6], "r²SCAN+rVV10": [4.46, 4.46, -30.1, -21.9, -16.1], "optB88-vdW": [3.98, 3.98, -24.9, -17.6, -12.5], "RPBE": [3.41, 3.41, -18.9, -12.6, -8.2], "log10_prefactor": 17.4}, {"step": "C* + O* → CO*", "rev-vdW-DF2": [1.73, 2.56, -13.8, -9.0, -5.7], "r²SCAN+rVV10": [1.88, 2.79, -16.1, -11.0, -7.4], "optB88-vdW": [1.71, 2.54, -13.5, -8.8, -5.5], "RPBE": [1.4, 2.42, -12.3, -7.8, -4.7], "bonds_at_the_saddle": "C–O 1.88 Å", "log10_prefactor": 13.5}, {"step": "CO* → CO(g)", "times": "5", "rev-vdW-DF2": [1.97, 1.97, -4.7, -1.1, 1.4], "r²SCAN+rVV10": [2.17, 2.17, -6.7, -2.8, -0.1], "optB88-vdW": [1.91, 1.91, -4.0, -0.5, 1.8], "RPBE": [1.45, 1.45, 0.9, 3.5, 5.3], "log10_prefactor": 16.2}]}]}, "competing_reactions": {"fastest_steps_of_each_reactant_and_ligand": {"MoH2Cp2*": [{"step": "MoH2Cp2* → MoHCp2* + H*, with no saddle by assumption", "values": "as above"}, {"step": "MoH2Cp2* → MoHCp2* + H*", "rev-vdW-DF2": [-0.2, 0.12, 12.1, 12.3, 12.5], "r²SCAN+rVV10": [-0.22, 0.15, 11.9, 12.1, 12.3], "optB88-vdW": [-0.19, 0.13, 12.0, 12.2, 12.4], "RPBE": [-0.21, 0.16, 11.8, 12.0, 12.2], "bonds_at_the_saddle": "Mo–H 2.42 Å", "log10_prefactor": 13.4}, {"step": "MoH2Cp2* → MoH2(Cp)* + (Cp)*", "rev-vdW-DF2": [-0.31, 0.31, 9.9, 10.6, 11.0], "r²SCAN+rVV10": [-0.38, 0.3, 10.0, 10.6, 11.0], "optB88-vdW": [-0.39, 0.27, 10.4, 10.9, 11.3], "RPBE": [-0.68, 0.18, 11.3, 11.7, 12.0], "bonds_at_the_saddle": "Mo–C 3.00 Å", "log10_prefactor": 13.3}, {"step": "MoH2Cp2* → MoH2Cp2(g)", "rev-vdW-DF2": [4.62, 4.62, -32.6, -23.8, -17.7], "r²SCAN+rVV10": [5.03, 5.03, -36.9, -27.4, -20.7], "optB88-vdW": [4.42, 4.42, -30.4, -22.0, -16.2], "RPBE": [2.34, 2.34, -8.3, -3.8, -0.7], "log10_prefactor": 16.8}], "HCHO*": [{"step": "HCHO* → HCO* + H*", "rev-vdW-DF2": [-0.46, 0.41, 9.9, 10.5, 10.9], "r²SCAN+rVV10": [-0.49, 0.43, 9.7, 10.3, 10.8], "optB88-vdW": [-0.44, 0.43, 9.6, 10.3, 10.7], "RPBE": [-0.42, 0.42, 9.8, 10.4, 10.8], "bonds_at_the_saddle": "C–H 1.62 Å", "log10_prefactor": 14.1}, {"step": "HCHO* → CH2* + O*", "values": "as above"}, {"step": "HCHO* → HCHO(g)", "rev-vdW-DF2": [2.39, 2.39, -7.8, -3.4, -0.4], "r²SCAN+rVV10": [2.68, 2.68, -10.8, -5.9, -2.5], "optB88-vdW": [2.33, 2.33, -7.1, -2.9, 0.0], "RPBE": [1.57, 1.57, 1.0, 3.8, 5.8], "log10_prefactor": 17.6}], "(Cp)*": [{"step": "(Cp)* → CHCHCHCHCH*", "values": "as above"}, {"step": "(Cp)* → cyclo[CCHCHCHCH]* + H*", "rev-vdW-DF2": [-0.31, 0.75, 6.2, 7.3, 8.2], "r²SCAN+rVV10": [-0.41, 0.75, 6.2, 7.4, 8.2], "optB88-vdW": [-0.29, 0.8, 5.7, 6.9, 7.8], "RPBE": [-0.27, 0.78, 5.9, 7.1, 8.0], "bonds_at_the_saddle": "C–H 1.51 Å", "log10_prefactor": 14.0}]}, "the_precursor_alone": {"about": "One dose and purge of the precursor on the clean face at 400 °C, in rev-vdW-DF2's simulation.", "gases_given_off_less_taken_up_per_nm2": {"H2(g)": 8.6, "MoH2Cp2(g)": -1.5, "C2H2(g)": 0.011, "CpH(g)": 0.0056}, "left_on_each_nm2": {"C2*": 6.4, "C*": 0.84, "CCHCHCC*": 0.23}, "one_of_its_routes": "MoH2Cp2(g) → Mo(s) + 6 H2(g) + 5 C2*", "steps": [{"step": "MoH2Cp2(g) → MoH2Cp2*", "values": "as above"}, {"step": "MoH2Cp2* → MoHCp2* + H*, with no saddle by assumption", "values": "as above"}, {"step": "MoHCp2* → MoCp2* + H*", "values": "as above"}, {"step": "MoCp2* → Mo(Cp)* + (Cp)*", "values": "as above"}, {"step": "Mo(Cp)* → Mo* + (Cp)*", "values": "as above"}, {"step": "(Cp)* → CHCHCHCHCH*", "times": "2", "values": "as above"}, {"step": "CHCHCHCHCH* → CHCHCCHCH* + H*", "times": "2", "values": "as above"}, {"step": "CHCHCCHCH* → CHCHCCH* + CH*", "times": "2", "values": "as above"}, {"step": "CHCHCCH* → C2H2* + CHC*", "times": "2", "values": "as above"}, {"step": "C2H2* → CHC* + H*", "times": "2", "values": "as above"}, {"step": "CHC* → C2* + H*", "times": "4", "values": "as above"}, {"step": "CH* → C* + H*", "times": "2", "values": "as above"}, {"step": "2 C* → C2*", "rev-vdW-DF2": [-0.13, 1.65, -4.3, -1.3, 0.9], "r²SCAN+rVV10": [-0.1, 1.72, -5.0, -1.9, 0.4], "optB88-vdW": [-0.21, 1.57, -3.5, -0.6, 1.4], "RPBE": [-0.35, 1.39, -1.5, 1.1, 2.8], "bonds_at_the_saddle": "C–C 2.06 Å", "log10_prefactor": 13.2}, {"step": "2 H* → H2*, with no saddle by assumption", "times": "6", "values": "as above"}, {"step": "H2* → H2(g)", "times": "6", "values": "as above"}, {"step": "Mo* → Mo(s)", "values": "as above"}]}, "by_thermodynamics": {"about": "Each reactant's most favourable overall reaction by itself or with the film, whatever its rate, among the calculated solids and this network's gases, by rev-vdW-DF2's free energy at 300 °C.", "MoH2Cp2": {"reaction": "19 Mo(s) + MoH2Cp2(g) → 10 Mo2C(s) + 6 H2(g)", "electronic energy, and free energy at 200, 300 and 400 °C with each gas at 1 bar, in eV": {"rev-vdW-DF2": [-7.08, -11.15, -11.71, -12.3], "r²SCAN+rVV10": [-6.01, -10.07, -10.64, -11.23], "optB88-vdW": [-6.64, -10.7, -11.27, -11.86], "RPBE": [-4.25, -8.32, -8.88, -9.47]}, "agreement": "The functionals agree on the sign at 300 °C, where they differ by up to 2.83 eV, or 27% of its mean size."}, "HCHO": {"reaction": "5/2 Mo(s) + HCHO(g) → Mo2C(s) + 1/2 MoO2(s) + H2(g)", "electronic energy, and free energy at 200, 300 and 400 °C with each gas at 1 bar, in eV": {"rev-vdW-DF2": [-2.58, -2.44, -2.37, -2.32], "r²SCAN+rVV10": [-2.65, -2.51, -2.45, -2.39], "optB88-vdW": [-2.64, -2.5, -2.44, -2.39], "RPBE": [-1.71, -1.57, -1.51, -1.46]}, "agreement": "The functionals agree on the sign at 300 °C, where they differ by up to 0.94 eV, or 43% of its mean size."}}, "decomposition_in_the_gas": {"method": "Single points in Gaussian bases in our DFT code, on PBE0-D3(BJ) structures, for the single steps that a search with the learned potential OrbMol-v2 found likeliest. Saddles have transition-state theory's rates, and bonds that break without one a ceiling, from rejoining at every collision. The rates are for 10 Pa of the vapour in 100 Pa of N2, and are forward ones alone, so less is lost where the products rejoin. Surfaces, chains and routes of several steps aren't counted, and can be far faster. Against 5 measured rates of silanes' and aluminium alkyls' eliminations at high pressure, the rates were off by a mean factor of 18.1 in ωB97M-V, 19.8 in PBE0-D3(BJ) and 86.0 in r²SCAN-D4. As free-energy barriers, in ωB97M-V, 8 differences between them of over 0.2 eV (0.68 on average) were 29% off, and 100% had the right sign. So ωB97M-V missed our pass mark (tenfold, with differences under 50% off and 85% right in sign). No transition metal's rate was checked, nor the slowing at low pressure. These rates aren't in the simulation.", "MoH2Cp2": {"fastest_at_400_°C": "MoH2Cp2 → MoCp2 + H2", "doubts": ["Some of these results are doubtful; see the notes after them."], "log10 of a ceiling on the calculated channels' forward rate per second at 200, 300 and 400 °C": {"ωB97M-V": [-1.3, 1.6, 3.7], "PBE0-D3(BJ)": [-1.9, 1.2, 3.3], "r²SCAN-D4": [-2.4, 0.8, 3.0], "ωB97M(2)": [-4.0, -0.6, 1.8]}, "notes_on_the_results": {"doubts": ["The fastest channel, MoH2Cp2 → MoCp2 + H2, needs a change of spin, so its real rate may be lower by many powers of ten.", "CCSD(T)'s barrier of MoH2Cp2 → MoCp2 + H2 isn't given, as its restricted orbitals can't hold opposed spins."]}}, "HCHO": {"fastest_at_400_°C": "HCHO → CO + H2", "log10 of the calculated channels' forward rate per second at 200, 300 and 400 °C": {"ωB97M-V": [-27.2, -20.6, -16.0], "PBE0-D3(BJ)": [-26.6, -20.1, -15.5], "r²SCAN-D4": [-25.1, -18.9, -14.5], "ωB97M(2)": [-28.1, -21.3, -16.5], "CCSD(T)": [-27.1, -20.5, -15.9]}}}}, "simulated_growth": {"about": "Simulated every 25 °C. Growth is the metal's atoms a nm² in the last cycle, and counts from 0.15. It's unlimited, as in chemical vapour deposition, if it's over 30 or if a dose of the precursor by itself still deposits over a quarter as much after 200 to 1,900 s of it, on the shared steps, which lack any traps or routes that this cycle's add. That deposit may then still be changing, by tenfold or more. What one reactant deposits otherwise is named at about that share, and etching is a net loss of the metal. Such rates assume an endless supply of gas. Self-limited growth needn't be saturated, since the cycle may clear the residues that stop a reactant by itself. A window is where growth is self-limited, the metal's share of the deposit is within 9 at.% of the film's, the precursor doesn't go on depositing with its residues, and no foreign solid is named. One is named only if it's favoured at the end of every dose (in unlimited growth, of the precursor's), among the elements and the incomplete set of compounds, nearly all binary, that were calculated. The face also has to hold over one atom a nm² of each of its foreign elements, even if only in whole ligands, so a solid may be favoured within a window too. Of several, the one that gains most for each of its atoms is named, though another may be more stable. Where the cycles swing, and no solid passes that test in all of them, one that passes it in over half of them is named. All four functionals put every checked deposition from a halide, a carbonyl or RuO4 too far uphill, by about half of its enthalpy's mean size, so a lack of growth, or etching, may be false even where they agree.", "doubt": "As the precursor lands, a ligand already lets go of much of its hold on the metal, so its binding includes that, and its first barriers aren't those of the whole molecule. Whether a search finds such a form is partly chance, and can make similar precursors' binding differ by over 2 eV. The precursor's carbon has no sink in the model's main runs, so any that stays shuts the face, and limits the growth by assumption. A lack of deposition by the precursor alone, or a window's upper end, is therefore no sign that it's stable. In the other limit, if its carbon can also become graphite with no barrier, which may be too easy, the precursor alone first goes on depositing at 75 °C in rev-vdW-DF2. Only bare C atoms and chains become graphite, so any other fragments can jam the face, and delay that by over 100 K. In rev-vdW-DF2 the equations couldn't be integrated at some temperatures up to 400 °C, which count as giving no growth. Near or below the simulated amounts of C* and O*, DFT's layers rebuild the face or react, so their saturation is unsure, and a real face may go on reacting.", "rev-vdW-DF2": {"outcomes": {"50 to 375 °C": "no growth of Mo, with solid C favoured", "400 to 500 °C": "the equations couldn't be integrated", "525 to 650 °C": "self-limited growth, with solid C favoured"}, "°C": [100, 150, 200, 250, 300, 350], "Mo in a cycle": [0, 0, 0, 0, 0, 0], "Mo from the precursor alone, with no sink for its carbon": [0, 0, 0, 0, 0, 0], "Mo from the precursor alone, if its residues can form solids, and its carbon graphite, with no barrier": [0.98, 12, 17, 18, 100, 930], "C left in broken ligands by its first dose": [17, 16, 16, 16, 15, 15], "at_375_°C_where_the_cycles_give_no_growth": {"left_on_each_nm2": {"O*": 14, "C2*": 5.2, "CCHCHCC*": 1.1, "C*": 0.68}}}, "r²SCAN+rVV10": {"outcomes": {"50 to 550 °C": "no growth of Mo, with solid C favoured", "575 to 650 °C": "self-limited growth, with solid C favoured"}, "°C": [100, 150, 200, 250, 300, 350, 400], "Mo in a cycle": [0, 0, 0, 0, 0, 0, 0], "Mo from the precursor alone, with no sink for its carbon": [0, 0, 0, 0, 0, 0, 0], "Mo from the precursor alone, if its residues can form solids, and its carbon graphite, with no barrier": [0.37, 4.4, 26, 17, 61, 510, 130000], "C left in broken ligands by its first dose": [17, 17, 16, 16, 16, 15, 15], "at_400_°C_where_the_cycles_give_no_growth": {"left_on_each_nm2": {"O*": 14, "C2*": 4.8, "CCHCHCC*": 1.4, "C*": 0.34}}}, "optB88-vdW": {"outcomes": {"50 to 400 °C": "no growth of Mo, with solid C favoured", "425 to 475 °C": "the equations couldn't be integrated", "500 to 650 °C": "self-limited growth, with solid C favoured"}, "°C": [100, 150, 200, 250, 300, 350, 400], "Mo in a cycle": [0, 0, 0, 0, 0, 0, 0], "Mo from the precursor alone, with no sink for its carbon": [0, 0, 0, 0, 0, 0, 0], "Mo from the precursor alone, if its residues can form solids, and its carbon graphite, with no barrier": [0.056, 0, 16, 14, 26, 180, 1400], "where_the_layer_swings_from_cycle_to_cycle_so_that_the_last_ones'_mean_is_given": "400 °C", "C left in broken ligands by its first dose": [17, 16, 16, 16, 16, 15, 15], "at_400_°C_where_the_cycles_give_no_growth": {"left_on_each_nm2": {"O*": 14, "C2*": 5.7, "C*": 1.0, "CCHCHCC*": 0.61}}}, "RPBE": {"outcomes": {"50 to 650 °C": "no growth of Mo, with solid C favoured"}, "°C": [100, 150, 200, 250, 300, 350, 400], "Mo in a cycle": [0, 0, 0, 0, 0, 0, 0], "Mo from the precursor alone, with no sink for its carbon": [0, 0, 0, 0, 0, 0, 0], "Mo from the precursor alone, if its residues can form solids, and its carbon graphite, with no barrier": [0.16, 6.5, 11, 120, 1600, 17000, 130000], "C left in broken ligands by its first dose": [14, 14, 13, 13, 13, 12, 12], "at_400_°C_where_the_cycles_give_no_growth": {"left_on_each_nm2": {"C2*": 6.8, "O*": 2.1, "C*": 0.71}}}, "rev-vdW-DF2, if every adsorbate crowds every other": {"50 to 250 °C": "no growth of Mo, with solid C favoured", "275 to 600 °C": "no growth of Mo, with solid MoO2 favoured", "625 to 650 °C": "no growth of Mo"}}, "one_simulated_cycle": {"about": "Cycle 5 of rev-vdW-DF2's simulation at 525 °C, on each nm². Only the largest amounts are given.", "doses": [{"dose": "MoH2Cp2", "gases_given_off_less_taken_up": {"H2(g)": 2.8, "CO(g)": 2.1, "MoH2Cp2(g)": -0.46, "C2H2(g)": 0.013}, "left_after_its_purge": {"O*": 8.0, "C2*": 5.3, "C*": 2.0}}, {"dose": "HCHO", "gases_given_off_less_taken_up": {"HCHO(g)": -3000000, "H2(g)": 3000000, "CO(g)": 3000000, "CO2(g)": 7.5, "C2H2(g)": 6.1, "H2O(g)": 0.014, "CH3CCH(g)": 0.0084}, "left_after_its_purge": {"O*": 10, "C2*": 4.2, "C*": 1.8}}]}, "simulated_window_up_to_400_°C": {"rev-vdW-DF2": "none", "r²SCAN+rVV10": "none", "optB88-vdW": "none", "RPBE": "none", "agreement": "No functional has one.", "rev-vdW-DF2, if every adsorbate crowds every other": "none"}}